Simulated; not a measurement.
{"formula": "SrCa2Te3", "space_group": "Immm", "property": "lattice thermal conductivity", "of": {"temperature_K": 600}, "method": {"name": "the phonons' Boltzmann equation with three-phonon, four-phonon and isotope scattering, and wave-like tunnelling between branches, on forces from r²SCAN+rVV10", "program": "The DFT code, phono3py 4.13 and FourPhonon 1.3, with our own scripts for the force constants", "known_error": "In our test of r²SCAN near 300 K on 44 crystals that are bonded in three dimensions, it lay typically 13% above single crystals' measured values and 50% above polycrystals', and one in ten was off by a factor of 2."}, "notes": ["Sr and Ca are ordered here on sites with like surroundings, over which a real sample may mix them at random. The conductivity is the ordered model's. Scattering by disorder is left out, so the disordered alloy's may be several times lower, above all where it mixes unlike masses.", "The conductivity is a mean over directions, for the perfect lattice as it is at 0 K, whether or not that survives to this temperature.", "The force constants were fitted to the forces in 156 randomly displaced supercells, with Born charges found by perturbation theory with r²SCAN.", "The strongest bonds set the cubic forces' share, which says little of a loosely held atom.", "The carriers' medians are weighted by the heat that each mode carries, and that of the free path needn't be the product of the other two. These medians follow whichever modes still carry the heat, so more scattering can raise them.", "Branches are counted from the lowest at each wavevector.", "The phonons' mesh has 2,210 wavevectors, and a listed mode's share of the heat is that of all its equivalent wavevectors together. The modes nearest Γ also stand for the longer waves that the mesh misses, so their shares, and those of the lowest frequencies, depend on the mesh. The four-phonon rates are sampled at random, so the lifetime and share of a mode that is scattered mostly that way can be far off.", "Tunnelling between branches is in the conductivity, and is left out of the shares of the heat and of the medians.", "An element's sites are numbered in the order in which the structure lists them.", "Wavevectors q are in the reciprocal axes of the conventional cell.", "The values leave out spin–orbit coupling.", "The remaining notes are on the crystal's structure and ground state.", "The gap in r²SCAN+rVV10 is typically 20 to 30% too narrow, by our tests.", "With spin–orbit coupling a gap in r²SCAN+rVV10 is usually too narrow, so it needn't be nearer the real one than the gap without."], "structure": {"cell": {"a": 4.561, "b": 6.472, "c": 13.688}, "sites": [["Sr", "2a", 0, 0, 0], ["Ca", "4i", 0, 0, 0.3345], ["Te", "2d", 0.5, 0, 0.5], ["Te", "4j", 0.5, 0, 0.1738]], "relaxed_in": "r²SCAN+rVV10", "starting_structure": "a calculated one from the Alexandria database"}, "values": {"conductivity_W_per_m_K": 3.3, "conductivity_by_axis_W_per_m_K": {"a": 3.2, "b": 3.8, "c": 3.0}, "isotopically_pure_conductivity_W_per_m_K": 3.3, "conductivity_in_100_nm_grains_W_per_m_K": 2.3, "conductivity_by_axis_within_one_100_nm_grain_W_per_m_K": {"a": 2.2, "b": 2.6, "c": 2.0}, "frequency_below_which_heat_is_carried_in_100_nm_grains_cm-1": {"50%": 60, "90%": 99}, "percent_of_heat_by_the_lowest_three_branches_in_100_nm_grains": 60, "lattice_thermal_diffusivity_mm2_per_s": 2.7, "isochoric_heat_capacity_MJ_per_m3_K": 1.22, "heat_carriers": {"median_free_path_nm": 19, "median_speed_km_per_s": 1.9, "median_lifetime_ps": 9.1, "percent_of_heat_capacity_that_carries_half_the_heat": 2.6}, "frequency_below_which_heat_is_carried_cm-1": {"50%": 46, "90%": 91}, "percent_of_heat_by_frequency_cm-1": {"0 to 20": 22, "20 to 40": 22, "40 to 60": 22, "60 to 80": 19, "80 to 100": 10, "100 to 120": 3, "over 120": 4}, "percent_of_heat_by_branch": {"1": 39, "2": 18, "3": 14, "4": 6, "5": 5, "6": 4, "7 to 18": 13}, "modes_that_carry_the_most_heat": [{"branch": 1, "at": "q = (0, 1/13, 0)", "equivalent_wavevectors": 2, "frequency_cm-1": 8, "speed_km_per_s": 2.0, "lifetime_ps": 750, "percent_of_heat": 2.8}, {"branch": 2, "at": "q = (0, 1/13, 0)", "equivalent_wavevectors": 2, "frequency_cm-1": 8, "speed_km_per_s": 2.0, "lifetime_ps": 750, "percent_of_heat": 2.8}, {"branch": 1, "at": "q = (1/17, 0, 0)", "equivalent_wavevectors": 2, "frequency_cm-1": 9, "speed_km_per_s": 2.0, "lifetime_ps": 600, "percent_of_heat": 2.7}, {"branch": 1, "at": "q = (0, 0, 1/5)", "equivalent_wavevectors": 2, "frequency_cm-1": 10, "speed_km_per_s": 2.0, "lifetime_ps": 500, "percent_of_heat": 2.5}, {"branch": 1, "at": "q = (1/17, 1/13, 1/5)", "equivalent_wavevectors": 8, "frequency_cm-1": 16, "speed_km_per_s": 2.0, "lifetime_ps": 170, "percent_of_heat": 2.4}, {"branch": 1, "at": "q = (1/17, 0, 1/5)", "equivalent_wavevectors": 4, "frequency_cm-1": 13, "speed_km_per_s": 1.9, "lifetime_ps": 300, "percent_of_heat": 2.2}, {"branch": 2, "at": "q = (1/17, 0, 1/5)", "equivalent_wavevectors": 4, "frequency_cm-1": 13, "speed_km_per_s": 2.0, "lifetime_ps": 180, "percent_of_heat": 1.5}, {"branch": 1, "at": "q = (1/17, 2/13, 1/5)", "equivalent_wavevectors": 8, "frequency_cm-1": 21, "speed_km_per_s": 1.9, "lifetime_ps": 120, "percent_of_heat": 1.3}], "heat_capacity_weighted_anharmonic_linewidth_percent_of_frequency": 3.5, "that_linewidth_without_four_phonon_scattering_percent": 1.9, "cubic_forces_at_classical_thermal_displacements_percent_of_harmonic": 28, "four_phonon_percent_of_heat_carrying_phonons_scattering": 18, "tunnelling_percent_of_conductivity": 6}, "ground_state": {"method": "r²SCAN+rVV10", "program": "dft", "energy_above_hull_meV_per_atom": 11, "magnetic_order": "none"}, "notes_on_the_results": {"notes": ["The conductivity would be 24% higher without four-phonon scattering, and unchanged in the relaxation-time approximation.", "Our own correction for the longest sound waves, which phono3py's mesh samples poorly, gives 8% of the conductivity.", "The grains' walls are taken to scatter every phonon. The conductivity in grains includes 0.19 W/(m K) of tunnelling, which was calculated again with the walls' scattering added to the modes' widths. The values by axis within one grain include tunnelling.", "Tunnelling isn't calculated again for the mean values without four-phonon scattering and with one isotope of each element, but is held at 0.19 W/(m K).", "By the fitted force constants, the lowest optical mode at Γ is 69 cm⁻¹, moving the atoms mostly along b, with 69% of its kinetic energy on Te (35% on Te2 and 34% on Te1) and 26% on Sr; and the lowest mode of the waves that double the cell, at the zone-boundary point q = (0, 0, 1), is 43 cm⁻¹, moving the atoms mostly along b, with 62% of its kinetic energy on Te (46% on Te1 and 16% on Te2) and 32% on Sr. A mode can be low because its atoms are heavy, so these shares needn't show which atom is held most loosely.", "A separate calculation of its harmonic spectrum, by frozen waves, found no imaginary mode at its own wavevectors."]}, "run_times": {"this_property": ["Drawing of randomly displaced supercells: 1 s on 4 vCPUs (Intel Xeon).", "r²SCAN+rVV10 single point, 72 runs: from 8 s (18 atoms, 18 k-points) to 20 s (30 atoms, 8 k-points) on 16 vCPUs (AMD EPYC), summing to 14 min.", "r²SCAN+rVV10 single point, 88 runs: from 10 s (18 atoms, 2×2×2 k-mesh) to 28 s (24 atoms, 2×2×2 k-mesh) on 4 vCPUs (AMD EPYC), summing to 24 min.", "r²SCAN DFPT permittivity and Born charges with their ground state (6 atoms, 72 k-points, further k-points of its own for the field's response): 48 s on 4 vCPUs (AMD EPYC).", "phono3py and FourPhonon, phonon Boltzmann transport with three-phonon scattering and randomly sampled four-phonon processes, after a fit of force constants to given forces (6 atoms, 2,210 three-phonon q-points): 5.6 min on 16 vCPUs (Intel Xeon).", "Together these used 6.9 vCPU-hours."]}}